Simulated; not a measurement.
{"material": "amorphous Ge₃₁Si₁₃In₁₂Se₄₄", "family": "selector and phase-change alloys", "design": {"base": "Se", "second": "Ge", "second_percent": 31, "third": "In", "third_percent": 12, "fourth": "Si", "fourth_percent": 13}, "nominal_atomic_percent": {"Ge": 31.0, "In": 12.0, "Se": 44.0, "Si": 13.0}, "method": "One cell of this glass, which learned potentials quenched from the melt and DFT then relaxed. One cell's values scatter about the glass's. The melts were cooled under a load, which was chosen to bring six trial glasses near their measured densities. So fast a quench leaves more disorder than a real glass has, and the composition may really crystallise or unmix. VASP then calculated the cells in r²SCAN+rVV10 at one k-point, without spin. A cell counts as relaxed if no force is over 0.15 eV/Å. A learned potential proposes how the ions follow a strain or a field, and directions in which it slides are pinned. That can leave one cell's modulus a fifth too high. The moduli are Voigt's averages, an upper bound. Neighbours are counted within 0.4 Å of the sum of their covalent radii but not across four-membered rings, and their means are over the atoms. The mean bond length averages each kind of bond's median. The formation energy is from the elements' crystals and molecules, whose runs had their own cutoff and k-meshes, with no correction. The electrons' responses are plain r²SCAN's. The spectrum is of independent electrons on a finer mesh, with the empty bands raised by HSE06's shift. Tauc's line is fitted where α is 100,000 to 400,000 per cm. The index is at 1550 nm, from that spectrum alone. The index leaves out the defects' absorption, below the Tauc gap or under 0.25 eV in r²SCAN. From that cut up to the foot of the range of Tauc's fit, or to 0.2 eV above the cut if that is higher, ε₂ is capped by a curve of Tauc's form, (1 − cut/E)², which is scaled to meet the spectrum there, so that ε₂ falls to zero with no step. That shape is a choice. The cut, and the share of ε₂ that the cap keeps, are the whole glass's. A nearly gapless cell's index can be a fifth from the others'.", "check_against_measurements": {"summary": "Against measurements on chalcogenide films and glasses, this method's mean error, and its root-mean-square error in a change, were: density 3% low and 4% (32 cases, and 1 with no value); Young's modulus 14% low and 20% (32 cases); index 7% high and 11% (18 cases); dielectric constant κ 4% high and 24% (8 cases, and 2 with no value); Tauc gap 22% low and 29% (27 cases). Over amorphous materials of all sorts, they were 1% high and 2% for 50 bond lengths, and 1% high and 13% for 53 coordination numbers. Between like materials the Tauc gap did no better than predicting no change. There were too few cases to judge dielectric constant κ. No formation energy or thermal conductivity was compared. The check didn't have the cap on the spectrum, so the errors with that are untested.", "properties": {"density": {"bar": "met", "least_change_taken_as_resolved": "10%"}, "Young's modulus": {"bar": "missed, with an error in a change of 20%, against a bar of 13% and 44% for predicting no change", "least_change_taken_as_resolved": "22%"}, "refractive index": {"bar": "missed, with an error in a change of 11%, against a bar of 3.5% and 22% for predicting no change", "least_change_taken_as_resolved": "13%"}, "mean bond length": {"bar": "missed, with an error in a change of 2.7% among films, against a bar of 2% and 22% for predicting no change", "least_change_taken_as_resolved": "4%"}, "mean coordination number": {"bar": "missed, with an error in a change of 13% (15% among films), against a bar of 10% and 69% for predicting no change", "least_change_taken_as_resolved": "17%"}}, "failed": {"Tauc gap, between like materials": "an error in a change of 29%, against a bar of 9% and 24% for predicting no change"}}, "atoms_in_the_cell": {"Ge": 31, "In": 12, "Se": 44, "Si": 13}, "density_g_per_cm3": 4.708, "youngs_modulus_gpa": null, "mean_coordination": 3.1, "mean_bond_length_angstrom": 2.503, "formation_energy_ev_per_atom": -0.201, "refractive_index": 3.598, "tauc_gap_ev": null, "bulk_modulus_gpa": null, "shear_modulus_gpa": null, "hse06_gap_between_levels_at_gamma_ev": 0.709, "failures": ["It gave no response to a field. The electrons didn't reach self-consistency."], "structure_from_the_learned_potential": {"cubic_cell_side_angstrom": 13.836, "positions_angstrom": {"Ge": [[0.652, 4.18, 3.041], [2.753, 1.441, 1.381], [13.475, 5.161, 6.992], [2.403, 4.391, 13.305], [1.051, 6.599, 8.341], [4.435, 9.232, 10.211], [4.581, 6.741, 5.42], [5.512, 11.403, 9.086], [0.294, 6.009, 4.715], [5.635, 7.518, 1.725], [3.49, 5.925, 8.678], [1.354, 1.631, 9.073], [5.532, 9.83, 5.691], [10.804, 12.974, 9.82], [6.572, 9.229, 11.506], [0.011, 5.999, 10.525], [3.384, 7.016, 10.883], [6.127, 3.35, 6.841], [6.213, 9.387, 0.183], [10.922, 2.551, 0.792], [11.773, 7.122, 9.843], [4.548, 13.819, 9.455], [2.774, 4.739, 1.878], [6.322, 8.007, 4.108], [3.117, 7.189, 2.157], [2.386, 7.484, 4.541], [3.834, 10.175, 0.016], [7.051, 5.468, 1.186], [5.184, 2.328, 8.868], [13.325, 2.934, 8.109], [1.578, 6.61, 12.495]], "In": [[1.225, 0.985, 11.617], [3.655, 12.821, 0.567], [13.36, 6.673, 1.092], [4.771, 3.686, 3.225], [6.248, 5.695, 9.472], [6.838, 1.165, 1.848], [9.344, 10.582, 8.565], [1.384, 13.591, 4.951], [4.565, 3.411, 12.135], [8.883, 2.922, 4.4], [9.837, 3.878, 8.759], [0.61, 9.647, 11.637]], "Se": [[11.358, 6.359, 7.6], [0.579, 2.865, 13.295], [6.459, 3.272, 0.276], [11.027, 0.639, 11.786], [4.628, 1.065, 3.329], [11.093, 3.766, 5.415], [0.573, 0.48, 2.171], [9.91, 7.748, 13.264], [8.083, 7.8, 9.98], [3.774, 11.124, 4.638], [3.952, 0.615, 11.804], [13.1, 13.172, 8.77], [5.368, 6.279, 12.049], [7.561, 5.188, 7.145], [7.782, 11.335, 3.469], [12.746, 3.766, 10.319], [9.357, 1.229, 2.534], [0.246, 10.567, 4.178], [2.693, 0.028, 7.91], [12.121, 0.171, 5.388], [10.82, 10.552, 5.582], [6.586, 12.983, 0.208], [6.72, 3.15, 10.464], [3.09, 3.507, 9.462], [9.826, 0.811, 8.214], [12.323, 9.44, 9.257], [12.214, 7.344, 4.125], [3.411, 10.943, 11.579], [10.805, 10.773, 12.417], [0.174, 9.431, 0.782], [4.145, 4.345, 5.792], [1.674, 10.268, 7.529], [0.958, 2.763, 5.167], [9.392, 4.627, 11.95], [10.576, 9.294, 2.066], [0.327, 12.499, 12.544], [7.303, 11.438, 10.748], [4.819, 8.159, 7.37], [11.434, 12.791, 1.315], [7.193, 1.561, 5.815], [6.774, 11.471, 6.925], [10.708, 4.892, 1.748], [8.596, 7.786, 4.829], [7.223, 4.803, 3.518]], "Si": [[10.011, 11.085, 0.724], [13.798, 8.739, 7.578], [9.284, 5.662, 0.182], [12.989, 2.349, 2.277], [12.595, 2.238, 4.557], [9.39, 9.738, 3.963], [9.758, 6.779, 11.199], [2.153, 8.434, 0.362], [2.069, 9.785, 5.303], [7.66, 11.157, 1.125], [11.928, 12.755, 12.914], [11.99, 0.909, 7.582], [12.71, 9.182, 5.405]]}}, "structure_relaxed_by_dft": {"cubic_cell_side_angstrom": 13.811, "positions_angstrom": {"Ge": [[0.275, 4.723, 2.476], [2.31, 1.654, 1.201], [13.475, 5.158, 7.021], [2.456, 4.365, 13.237], [1.17, 6.572, 8.295], [4.163, 9.307, 10.163], [4.564, 6.769, 5.417], [5.513, 11.391, 8.795], [0.316, 5.903, 4.671], [5.647, 7.476, 1.617], [3.543, 5.973, 9.027], [1.046, 1.052, 8.979], [5.663, 9.807, 5.558], [10.92, 12.913, 9.876], [6.397, 9.274, 11.363], [0.12, 5.944, 10.475], [3.475, 7.158, 11.189], [6.149, 3.44, 6.791], [6.108, 9.425, 0.112], [10.884, 2.66, 0.86], [11.856, 7.173, 9.961], [4.752, 0.083, 9.385], [2.678, 4.603, 1.859], [6.3, 7.902, 4.007], [3.187, 7.043, 2.111], [2.381, 7.464, 4.471], [3.721, 10.291, 0.176], [6.994, 5.389, 1.072], [5.168, 2.45, 8.78], [13.381, 2.836, 7.983], [1.482, 6.572, 12.524]], "In": [[1.36, 0.77, 11.559], [3.722, 13.052, 0.751], [13.111, 6.557, 0.603], [4.646, 3.458, 3.182], [6.307, 5.721, 9.387], [6.957, 1.109, 1.85], [9.314, 10.482, 8.538], [1.214, 13.493, 5.085], [4.549, 3.423, 11.949], [8.854, 3.076, 4.382], [9.89, 3.857, 8.704], [0.519, 9.541, 11.767]], "Se": [[11.374, 6.396, 7.731], [0.682, 2.682, 13.237], [6.28, 3.195, 0.306], [11.268, 0.674, 11.773], [4.82, 0.834, 3.317], [11.028, 3.903, 5.535], [0.352, 0.609, 2.268], [9.608, 7.826, 13.248], [8.093, 7.762, 9.851], [3.833, 11.185, 4.696], [4.054, 0.639, 11.753], [13.142, 13.064, 8.452], [5.466, 6.122, 12.09], [7.625, 5.242, 7.065], [7.798, 11.339, 3.424], [12.841, 3.771, 10.34], [9.439, 1.304, 2.59], [0.231, 10.529, 4.266], [2.826, 13.763, 7.87], [11.821, 0.261, 5.216], [10.793, 10.485, 5.654], [6.662, 12.961, 0.134], [6.794, 3.188, 10.356], [3.065, 3.577, 9.429], [9.775, 0.67, 8.292], [12.381, 9.473, 9.268], [12.153, 7.289, 4.263], [3.212, 10.95, 11.665], [10.809, 10.758, 12.397], [0.121, 9.257, 1.048], [4.111, 4.4, 5.796], [1.805, 10.166, 7.524], [0.816, 2.576, 5.542], [9.604, 4.661, 11.927], [10.566, 9.212, 2.095], [0.387, 12.371, 12.709], [7.219, 11.422, 10.626], [5.026, 8.207, 7.291], [11.362, 12.719, 1.371], [7.249, 1.631, 5.846], [7.068, 11.36, 6.719], [10.603, 5.018, 1.859], [8.56, 7.758, 4.83], [7.06, 4.789, 3.433]], "Si": [[9.99, 10.997, 0.733], [0.038, 8.697, 7.613], [9.232, 5.67, 0.168], [12.9, 2.572, 2.378], [12.533, 2.375, 4.642], [9.373, 9.714, 3.967], [9.746, 6.853, 11.189], [2.117, 8.408, 0.488], [2.145, 9.768, 5.27], [7.644, 11.094, 1.084], [11.965, 12.706, 12.974], [11.858, 0.897, 7.434], [12.687, 9.108, 5.492]]}}, "notes_on_the_results": {"why_null": "Values of tauc_gap_ev that aren't known to be sound are left out. Values of youngs_modulus_gpa, bulk_modulus_gpa and shear_modulus_gpa that aren't known to be sound are left out."}, "run_times": ["melt and quench on a learned NEP in LAMMPS, and an anneal on PET-MAD-S 1.6, 6 runs (100 atoms): 1,236 to 1,389 s each on 4 vCPUs (AMD EPYC).", "r²SCAN+rVV10 relaxation in VASP, 6 runs (100 atoms): 505 to 2,259 s each on 16 vCPUs (AMD EPYC, Intel Xeon).", "r²SCAN response to a field in VASP, 3 runs (100 atoms): 1,154 to 2,498 s each on 16 vCPUs (AMD EPYC, Intel Xeon).", "r²SCAN+rVV10 force constants in VASP, 3 runs (100 atoms): 667 to 697 s each on 16 vCPUs (AMD EPYC, Intel Xeon).", "r²SCAN+rVV10 elastic constants in VASP, 6 runs (100 atoms): 656 to 1,289 s each on 16 vCPUs (AMD EPYC, Intel Xeon).", "HSE06 levels in VASP, 4 runs (100 atoms): 126 to 253 s each on 16 vCPUs (AMD EPYC, Intel Xeon).", "r²SCAN optical spectrum in VASP, 4 runs (100 atoms): 347 to 487 s each on 16 vCPUs (AMD EPYC).", "r²SCAN response to a field in VASP, with no result: 5,578 s on 16 vCPUs (AMD EPYC)."]}